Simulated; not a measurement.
{"formula": "Cs2Rb3UO6", "space_group": "C2/m", "property": "magnetic ordering temperature, exchange couplings and magnons", "method": {"name": "r²SCAN linear response, with a classical Monte Carlo", "program": "The DFT code and UppASD 6.0.2", "known_error": "Our tests had too few crystals with such spins to give its error."}, "notes": ["These values belong to the calculated collinear order, which may well not be the real one, and another order would have others.", "The spins are turned slightly, with all the electrons free to relax, and the energy is mapped on E = −Σ J e·e over pairs of unit vectors, so a positive J favours parallel spins.", "The response is on a k-mesh of 125 points, with 132 empty bands and a smearing of 0.05 eV.", "The model leaves out anisotropy, which can hold a collinear order against a small gain.", "The Curie–Weiss temperature is much rougher than an ordering temperature, and can have the wrong sign where couplings compete.", "A coupling's neighbours are the number of such pairs that an atom of its first site has, on average.", "With the same couplings, quantum spins S would have mean-field and Curie–Weiss temperatures (S + 1)/S times as large as these classical ones.", "An element's sites are numbered as they come in the structure.", "The values leave out spin–orbit coupling.", "The remaining notes are on the crystal's structure and ground state.", "The ground state's two gaps alone don't show whether spin–orbit coupling has inverted the bands.", "By the formula's charges, its anions' p bands have holes, which r²SCAN tends to spread too far. A real crystal would probably trap those, on single anions or between two, and so have a wider gap.", "r²SCAN can choose the wrong magnetic order, or give one to a crystal that really has none."], "caution": "Some of these results are doubtful; see the notes after them.", "values": {"curie_temperature_K": null, "mean_field_temperature_K": 123, "curie_weiss_temperature_K": 122, "model_keeps_the_order": false, "magnon_bandwidth_meV": null, "mean_spins_with_what_they_induce_μB": {"O1": 0.16, "O2": 0.17}, "chief_couplings": [{"pair": "O1–O2", "distance_Å": 2.86, "neighbours": 2, "J_meV": 4.0}, {"pair": "O1–O2", "distance_Å": 2.99, "neighbours": 2, "J_meV": 6.8}, {"pair": "O1–O2", "distance_Å": 5.9, "neighbours": 2, "J_meV": 0.34}, {"pair": "O1–O2", "distance_Å": 6.83, "neighbours": 2, "J_meV": -0.07}, {"pair": "O1–O2", "distance_Å": 6.83, "neighbours": 2, "J_meV": -0.01}, {"pair": "O2–O2", "distance_Å": 2.86, "neighbours": 1, "J_meV": 4.2}, {"pair": "O2–O2", "distance_Å": 3.0, "neighbours": 1, "J_meV": 7.4}, {"pair": "O2–O2", "distance_Å": 4.14, "neighbours": 1, "J_meV": 9.4}, {"pair": "O1–O1", "distance_Å": 3.95, "neighbours": 1, "J_meV": 0.0}, {"pair": "O1–O1", "distance_Å": 4.13, "neighbours": 1, "J_meV": 8.6}]}, "structure": {"cell": {"a": 7.066, "b": 12.145, "c": 6.731, "beta": 111.17}, "sites": [["Cs", "4g", 0, 0.1669, 0], ["Rb", "2c", 0, 0, 0.5], ["Rb", "4h", 0, 0.3391, 0.5], ["U", "2b", 0, 0.5, 0], ["O", "4i", 0.3307, 0, 0.1939], ["O", "8j", 0.1836, 0.3822, 0.201]], "relaxed_in": "r²SCAN", "starting_structure": "a calculated one from the Alexandria database"}, "ground_state": {"method": "r²SCAN", "program": "dft", "energy_above_hull_meV_per_atom": 57, "magnetic_order": "ferromagnetic", "kind_of_order_is_decided_in_this_method": false}, "notes_on_the_results": {"notes": ["No d or f shell in it has a moment of over 0.25 μB, so the model takes the atoms with the largest moments for its spins. Such moments needn't act as rigid spins, so its temperatures may be far off.", "In this calculation it is an insulator, with a gap of 0.14 eV. That is judged on a k-mesh, between whose points so narrow a gap may close.", "All of one atom's couplings add up to: O1 +30.6, O2 +32.1 meV. The model fades them out between 7 and 14 Å, and each sum is of the faded ones, though the chief couplings are given whole.", "Cooled in UppASD, the model ends in another collinear order, 0.04 meV per spin below this order. That gain is 0.3% of the cooled state's energy. In that state the O1–O2 pairs at 6.31 Å that are parallel in this order have a mean cosine of −0.99, and the O1–O2 pairs at 6.83 Å that are parallel in this order have a mean cosine of +0.01.", "In a classical Monte Carlo (UppASD) the cooled state orders at 5.8 K, against 123 K in mean field. Since that state isn't the collinear order that was calculated, only the mean-field figure, which is nearly the same for both, is given as a value. Many other orders have almost the same energy, and the order in which the simulated sample began may only be frozen in, so the Monte Carlo's figure is an upper bound.", "The remaining notes are on the crystal's structure and ground state.", "The magnetic order is undecided, since a rougher run with opposed spins, which are slight within the atomic spheres, ended near or below parallel spins and wasn't followed up."]}, "run_times": {"this_property": ["r²SCAN single point (12 atoms, 4×4×4 k-mesh, spin-polarised, light settings): 25 s on 4 vCPUs (Intel Xeon).", "r²SCAN single point with exchange couplings (12 atoms, 5×5×5 k-mesh, spin-polarised): 10 min on 16 vCPUs (Intel Xeon).", "UppASD, classical Heisenberg Monte Carlo temperature scan with the model's ground state (6 spins and 766 couplings per cell, supercells of some thousands of spins): 28 s on 16 vCPUs (Intel Xeon).", "Together these used 2.8 vCPU-hours."]}}